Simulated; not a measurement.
{"formula": "NaAsP2O8", "space_group": "C2/m", "property": "Bader charges", "method": {"name": "r²SCAN, with Bader's analysis of the density", "program": "our DFT code", "known_error": "In our tests on over 100 crystals, our DFT code's and VASP's mean charges of an element differed by 0.01 e in the median, and by about 0.3 e at most, in perchlorates, where our DFT code's match a calculation with all the electrons."}, "notes": ["Sites are numbered by element in the order of the structure's list, and are given only where an element's atoms differ by 0.05 e or more.", "A Bader charge is not an oxidation state: in a salt it's usually smaller, and in an alloy it also counts how the atoms share the space.", "Our own script averages the atoms' charges, and gives any maximum of the density on a bond between two like atoms of a non-metal or metalloid to those atoms.", "The remaining notes are on the crystal's structure and ground state.", "The gap in r²SCAN is typically 20 to 30% too narrow, by our tests."], "structure": {"cell": {"a": 7.706, "b": 5.03, "c": 7.234, "beta": 91.84}, "sites": [["Na", "2a", 0, 0, 0], ["As", "2c", 0, 0, 0.5], ["P", "4i", 0.3595, 0, 0.7097], ["O", "4i", 0.2309, 0, 0.5393], ["O", "4i", 0.2898, 0, 0.8961], ["O", "8j", 0.021, 0.2497, 0.3181]], "relaxed_in": "r²SCAN", "starting_structure": "a calculated one from the Alexandria database"}, "values": {"mean_charges_e": {"Na": 0.92, "As": 3.05, "P": 3.87, "O": -1.46}, "charges_of_unlike_sites_e": {"O1": -1.44, "O2": -1.53, "O3": -1.44}, "mean_basin_volumes_Å3": {"Na": 9.3, "As": 5.5, "P": 2.9, "O": 14.8}}, "ground_state": {"method": "r²SCAN", "program": "our DFT code", "energy_above_hull_meV_per_atom": 17, "magnetic_order": "none"}, "run_times": {"this_property": ["Our DFT code, r²SCAN single point with Bader charges (12 atoms, 288 k-points): 45 s on 4 vCPUs (Intel Xeon)."]}}